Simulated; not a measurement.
{"material": "amorphous Sc₀.₇Hf₀.₃O₁.₆₅ on monolayer WS₂", "family": "amorphous insulators on monolayer channels", "design": {"channel": "WS2", "host": "Sc", "guest": "Hf", "share": 0.3, "nitrogen": 0}, "what": "one periodic stack of amorphous Sc₀.₇Hf₀.₃O₁.₆₅ and monolayer WS₂, with two interfaces", "formula": "Hf13Sc30W12H8O75S24", "method": "A stack is periodic, with one perfect trigonal prismatic sheet of 12 formula units between the two faces of a film of the insulator. The film was melted and quenched alone by the learned potential PET-MAD, with every mass set to 25 u, and four hydrogens on each face, which extra anions balance (two H₂O in an oxide). Restraints kept it within 21 Å, the anions apart, and each hydrogen on an anion near its face. That potential, with D3's dispersion, laid the sheet on the film and set the stack's height. Then r²SCAN+rVV10 relaxed its atoms for up to about eight steps at Γ, and r²SCAN at one other k-point lined up the sheet and the film's middle by the potentials at their atoms. The insulator's edges are medians over 6 cells of the glass alone, which PET-MAD quenched and r²SCAN relaxed. They are from PBE0 with 1/ε∞ of exact exchange, in one snapshot of PET-MAD's zero-point and 300 K vibrations. The sheet is cut from the 2H crystal, as r²SCAN+rVV10 relaxes that. Its edges are the free sheet's in HSE06, each moved as spin–orbit coupling moves r²SCAN's. The code is our DFT code, but for the crystal, the spin–orbit shifts and the glass's ε∞, which are VASP's.", "check_against_measurements": {"summary": "This method failed its check, against 20 barriers for holes by photoemission on MoS₂ and WS₂ of one or more layers. A change of insulator was 1.31 eV off (root mean square), where 0.5 was allowed and predicting no change gives 1.28. The values were 1.0 eV off, and the worst, one each of TiO₂ and ZnO, 2.5 eV. Three changes of channel on silica were 0.95 eV off, against 0.57. Six conduction edges by internal photoemission were from 0.4 eV too low to 1.4 eV too high. These figures are from before hydrogen was tethered to the anions in the melt. The channel's gap, which the barrier for electrons subtracts, is unchecked, as are the density, the permittivity and the bonds.", "properties": {}}, "caveats": ["The barriers rest on the dipoles of the film's faces, which the potential and the assumed amount of hydrogen set, and the standard errors leave that out. The potential feels no long-range field, and nothing keeps a film unpolarised. So a stack's barriers are for the film's middle, between faces whose own can differ by 2 eV. An insulator that is grown on a sheet may meet it quite differently, and its screening of the sheet's gap isn't included.", "A stack has a gap if r²SCAN gives it over 0.3 eV at its one k-point. The others are averaged in, and the mean is unsound if they are the majority.", "By our own rule, a cell is partly crystallised if its cations' strongest Bragg peak is over half a perfect crystal's. Glassy ones have 0.15 to 0.4 of it, and some lie between.", "The hybrid's gaps of these glasses can miss those of real films by about 2 eV either way. Silica's is 9.9 eV against a measured 8.9 (Afanas'ev and Stesmans, 2000).", "The quick quench leaves defects in some films, such as molecules of water, or silicon with under four anions."], "this_stack": {"electron_barrier_ev": 1.893, "hole_barrier_ev": 1.985, "r2scan_gap_at_one_k_point_ev": 2.474}, "mean_of_all_stacks": {"electron_barrier_ev": 2.224, "hole_barrier_ev": 1.654, "percent_with_a_gap": 100.0}, "partly_crystallised": false, "strongest_bragg_peak_of_the_cations": 0.412, "closest_pair_across_without_hydrogen": {"atoms": "S–O", "angstrom": 2.96}, "hydrogens_on_no_anion": 0, "oxygens_with_two_or_more_hydrogens": 1, "quench_ps": 14.4, "structure_from_learned_potential": {"lattice_angstrom": [[10.97, 0.0, 0.0], [-5.485, 9.5, 0.0], [0.0, 0.0, 25.504]], "sites_fractional": [["W", 0.1496, 0.6516, 0.0604], ["S", 0.8138, 0.3155, 0.0013], ["S", 0.8161, 0.3185, 0.1224], ["W", 0.3164, 0.9848, 0.0607], ["S", 0.9826, 0.6508, 0.9994], ["S", 0.9831, 0.6514, 0.1217], ["W", 0.1503, 0.1515, 0.0602], ["S", 0.8162, 0.818, 0.999], ["S", 0.8157, 0.8177, 0.1215], ["W", 0.3164, 0.4846, 0.0601], ["S", 0.9821, 0.1517, 0.9994], ["S", 0.9832, 0.1508, 0.121], ["W", 0.483, 0.8178, 0.0604], ["S", 0.1481, 0.4843, 0.9992], ["S", 0.1499, 0.4853, 0.1215], ["W", 0.4823, 0.3176, 0.0605], ["S", 0.1498, 0.9843, 0.9992], ["S", 0.1493, 0.9848, 0.1217], ["W", 0.649, 0.6508, 0.0602], ["S", 0.3164, 0.318, 0.9988], ["S", 0.3159, 0.3186, 0.1215], ["W", 0.8153, 0.9838, 0.0604], ["S", 0.4829, 0.6516, 0.9988], ["S", 0.4828, 0.6512, 0.1215], ["W", 0.6481, 0.1498, 0.0616], ["S", 0.3163, 0.8182, 0.9992], ["S", 0.3164, 0.8179, 0.1217], ["W", 0.816, 0.4848, 0.0608], ["S", 0.4834, 0.1509, 0.9997], ["S", 0.4823, 0.1517, 0.1223], ["W", 0.9828, 0.8178, 0.0605], ["S", 0.65, 0.4838, 0.9991], ["S", 0.6493, 0.4848, 0.1216], ["W", 0.9828, 0.3181, 0.0611], ["S", 0.6495, 0.9855, 0.9995], ["S", 0.6496, 0.9839, 0.1222], ["Sc", 0.8101, 0.6747, 0.4051], ["Sc", 0.1117, 0.3423, 0.3722], ["O", 0.6593, 0.0049, 0.7801], ["O", 0.1, 0.9251, 0.6548], ["O", 0.6586, 0.646, 0.7955], ["Hf", 0.426, 0.1489, 0.4903], ["O", 0.0613, 0.174, 0.4259], ["O", 0.3579, 0.6538, 0.5536], ["Sc", 0.0385, 0.6131, 0.5712], ["Sc", 0.054, 0.5831, 0.3315], ["Sc", 0.2871, 0.5921, 0.473], ["O", 0.8887, 0.2961, 0.4568], ["Sc", 0.7248, 0.4276, 0.3262], ["Sc", 0.8943, 0.7578, 0.6303], ["O", 0.6753, 0.5569, 0.4613], ["O", 0.907, 0.9621, 0.6351], ["Sc", 0.2118, 0.3416, 0.709], ["O", 0.193, 0.0386, 0.3229], ["O", 0.9883, 0.7127, 0.4487], ["Hf", 0.2785, 0.4664, 0.5856], ["O", 0.6849, 0.3138, 0.6153], ["O", 0.5232, 0.0792, 0.5589], ["Sc", 0.5886, 0.1086, 0.6386], ["Sc", 0.7019, 0.8899, 0.6141], ["O", 0.9025, 0.4401, 0.8992], ["O", 0.3592, 0.4231, 0.7678], ["O", 0.2758, 0.9381, 0.5055], ["O", 0.8398, 0.1644, 0.2284], ["O", 0.852, 0.5898, 0.8389], ["O", 0.6124, 0.8874, 0.5433], ["Hf", 0.2834, 0.5386, 0.8095], ["O", 0.1753, 0.7812, 0.3545], ["Sc", 0.5667, 0.576, 0.6577], ["O", 0.2182, 0.7379, 0.7087], ["Hf", 0.8574, 0.696, 0.7686], ["O", 0.0921, 0.3896, 0.8456], ["Sc", 0.9875, 0.8779, 0.4926], ["O", 0.856, 0.8332, 0.3471], ["O", 0.0678, 0.8435, 0.7752], ["O", 0.3854, 0.2845, 0.4523], ["O", 0.628, 0.2044, 0.7171], ["O", 0.2968, 0.351, 0.3676], ["Hf", 0.2706, 0.905, 0.6597], ["O", 0.6404, 0.1765, 0.8899], ["O", 0.5086, 0.2667, 0.801], ["O", 0.4538, 0.8871, 0.6405], ["O", 0.4639, 0.4628, 0.5895], ["O", 0.7652, 0.6314, 0.6955], ["Sc", 0.396, 0.7184, 0.6926], ["O", 0.0155, 0.0525, 0.5307], ["Hf", 0.802, 0.1685, 0.7338], ["O", 0.4223, 0.7246, 0.7714], ["O", 0.2173, 0.7926, 0.5935], ["O", 0.6014, 0.7717, 0.687], ["Hf", 0.9555, 0.4707, 0.8234], ["O", 0.7007, 0.6968, 0.5994], ["Sc", 0.243, 0.1572, 0.3993], ["O", 0.8586, 0.4761, 0.5243], ["O", 0.8135, 0.8408, 0.4533], ["O", 0.1909, 0.3928, 0.5139], ["O", 0.1622, 0.6411, 0.822], ["Sc", 0.4773, 0.2884, 0.5984], ["Hf", 0.4264, 0.2042, 0.7265], ["O", 0.8119, 0.2771, 0.7992], ["O", 0.3635, 0.0581, 0.4125], ["O", 0.1034, 0.9625, 0.4271], ["Sc", 0.5069, 0.4582, 0.8201], ["O", 0.913, 0.5416, 0.7497], ["O", 0.8853, 0.4846, 0.2806], ["Sc", 0.7282, 0.1709, 0.4028], ["O", 0.7012, 0.9812, 0.4148], ["Sc", 0.7264, 0.2598, 0.5294], ["O", 0.2274, 0.1644, 0.7223], ["Hf", 0.9671, 0.5123, 0.454], ["O", 0.406, 0.5229, 0.8621], ["O", 0.9907, 0.1802, 0.7172], ["O", 0.1326, 0.5188, 0.4097], ["O", 0.4012, 0.1158, 0.6494], ["O", 0.9365, 0.7376, 0.5548], ["O", 0.4713, 0.6254, 0.4432], ["O", 0.5808, 0.338, 0.53], ["O", 0.0817, 0.426, 0.3078], ["O", 0.889, 0.3413, 0.6845], ["O", 0.1324, 0.626, 0.501], ["O", 0.8529, 0.8821, 0.7537], ["Sc", 0.8872, 0.0027, 0.3923], ["O", 0.354, 0.5314, 0.6652], ["Sc", 0.6445, 0.814, 0.7657], ["Sc", 0.0097, 0.2201, 0.4981], ["O", 0.8774, 0.5167, 0.3824], ["O", 0.151, 0.2625, 0.6262], ["Sc", 0.0199, 0.0117, 0.7118], ["O", 0.3062, 0.1635, 0.557], ["O", 0.6138, 0.1788, 0.4624], ["O", 0.0997, 0.4761, 0.6162], ["O", 0.6397, 0.5339, 0.358], ["O", 0.8747, 0.2113, 0.5581], ["O", 0.7471, 0.0747, 0.6572], ["Sc", 0.9509, 0.2463, 0.6286], ["O", 0.5339, 0.3821, 0.6816], ["Sc", 0.0542, 0.5375, 0.6908], ["Hf", 0.3974, 0.8626, 0.5456], ["Hf", 0.575, 0.1218, 0.8193], ["O", 0.9377, 0.5929, 0.6416], ["O", 0.1515, 0.4696, 0.7416], ["Sc", 0.1257, 0.081, 0.5939], ["Sc", 0.6077, 0.8273, 0.4673], ["O", 0.9036, 0.1756, 0.3517], ["O", 0.3585, 0.9937, 0.7357], ["Hf", 0.242, 0.8337, 0.7873], ["Sc", 0.7112, 0.5485, 0.5332], ["Sc", 0.8778, 0.2798, 0.288], ["O", 0.6957, 0.2385, 0.3337], ["Sc", 0.753, 0.4261, 0.6825], ["O", 0.3999, 0.8148, 0.4663], ["O", 0.3897, 0.9605, 0.8365], ["Hf", 0.2212, 0.8611, 0.428], ["Sc", 0.4838, 0.467, 0.4126], ["H", 0.1788, 0.052, 0.2868], ["H", 0.7972, 0.8036, 0.3165], ["H", 0.8828, 0.1399, 0.2007], ["H", 0.1814, 0.9435, 0.3274], ["H", 0.9643, 0.4225, 0.9205], ["H", 0.8482, 0.6067, 0.8757], ["H", 0.0615, 0.2968, 0.8586], ["H", 0.7289, 0.2606, 0.8986]]}, "structure_after_r2scan": {"lattice_angstrom": [[10.97, 0.0, 0.0], [-5.485, 9.5, 0.0], [0.0, 0.0, 25.504]], "sites_fractional": [["W", 0.1197, 0.6233, 0.0595], ["S", 0.7851, 0.2882, 0.9993], ["S", 0.7864, 0.2903, 0.1216], ["W", 0.2865, 0.9563, 0.0594], ["S", 0.953, 0.6239, 0.9981], ["S", 0.9533, 0.6234, 0.1211], ["W", 0.1205, 0.1231, 0.0589], ["S", 0.7865, 0.7896, 0.9977], ["S", 0.786, 0.7895, 0.1208], ["W", 0.2868, 0.4565, 0.0592], ["S", 0.953, 0.1236, 0.9978], ["S", 0.954, 0.1223, 0.1201], ["W", 0.4533, 0.7896, 0.0594], ["S", 0.1195, 0.4562, 0.9981], ["S", 0.1202, 0.4567, 0.1211], ["W", 0.4532, 0.2894, 0.0592], ["S", 0.1201, 0.956, 0.9976], ["S", 0.12, 0.9568, 0.1209], ["W", 0.6195, 0.6229, 0.0592], ["S", 0.2871, 0.29, 0.9975], ["S", 0.2866, 0.2897, 0.1206], ["W", 0.7859, 0.9561, 0.0592], ["S", 0.4532, 0.6233, 0.9976], ["S", 0.4531, 0.6227, 0.1208], ["W", 0.6194, 0.1225, 0.0601], ["S", 0.2865, 0.7896, 0.9978], ["S", 0.2865, 0.7896, 0.1209], ["W", 0.7867, 0.4565, 0.0596], ["S", 0.4535, 0.1225, 0.998], ["S", 0.4525, 0.1231, 0.1212], ["W", 0.9533, 0.79, 0.0595], ["S", 0.6203, 0.4562, 0.9976], ["S", 0.6196, 0.4564, 0.1208], ["W", 0.9528, 0.2898, 0.06], ["S", 0.6193, 0.9568, 0.9979], ["S", 0.6198, 0.9557, 0.1212], ["Sc", 0.8148, 0.6814, 0.4047], ["Sc", 0.1186, 0.3499, 0.3718], ["O", 0.6675, 0.0122, 0.7795], ["O", 0.1086, 0.9317, 0.6556], ["O", 0.6689, 0.6535, 0.7968], ["Hf", 0.435, 0.1567, 0.4903], ["O", 0.0657, 0.1809, 0.4253], ["O", 0.3639, 0.6613, 0.5538], ["Sc", 0.049, 0.623, 0.5709], ["Sc", 0.062, 0.5924, 0.3307], ["Sc", 0.2945, 0.6007, 0.4729], ["O", 0.8961, 0.3058, 0.457], ["Sc", 0.7335, 0.4387, 0.3247], ["Sc", 0.9048, 0.7658, 0.6311], ["O", 0.6824, 0.5666, 0.4622], ["O", 0.9168, 0.9714, 0.6359], ["Sc", 0.2228, 0.3516, 0.7089], ["O", 0.1781, 0.0423, 0.3246], ["O", 0.9916, 0.7207, 0.4488], ["Hf", 0.2883, 0.474, 0.5852], ["O", 0.6957, 0.3235, 0.6151], ["O", 0.5355, 0.0886, 0.5587], ["Sc", 0.5988, 0.1171, 0.6378], ["Sc", 0.7114, 0.8973, 0.6149], ["O", 0.9079, 0.4363, 0.8992], ["O", 0.3724, 0.4339, 0.7675], ["O", 0.2879, 0.9467, 0.5066], ["O", 0.8435, 0.1735, 0.2272], ["O", 0.8627, 0.5954, 0.8402], ["O", 0.6216, 0.8937, 0.5441], ["Hf", 0.2926, 0.545, 0.8099], ["O", 0.1784, 0.7883, 0.3568], ["Sc", 0.5762, 0.5842, 0.6585], ["O", 0.2286, 0.747, 0.7096], ["Hf", 0.8675, 0.7035, 0.7698], ["O", 0.0981, 0.3885, 0.8423], ["Sc", 0.9882, 0.8845, 0.4928], ["O", 0.8659, 0.8415, 0.3475], ["O", 0.0773, 0.8479, 0.7789], ["O", 0.392, 0.2924, 0.4536], ["O", 0.6369, 0.2121, 0.7166], ["O", 0.304, 0.3582, 0.3685], ["Hf", 0.2808, 0.9138, 0.6606], ["O", 0.6491, 0.1842, 0.8891], ["O", 0.5164, 0.2738, 0.8006], ["O", 0.4636, 0.8963, 0.6414], ["O", 0.4747, 0.4723, 0.5891], ["O", 0.7748, 0.6398, 0.6963], ["Sc", 0.4054, 0.7259, 0.6931], ["O", 0.023, 0.0618, 0.5308], ["Hf", 0.8099, 0.1765, 0.7337], ["O", 0.4312, 0.7314, 0.7719], ["O", 0.2268, 0.8007, 0.5945], ["O", 0.6109, 0.7798, 0.6878], ["Hf", 0.9647, 0.4765, 0.8234], ["O", 0.7105, 0.7048, 0.6001], ["Sc", 0.2489, 0.1648, 0.401], ["O", 0.8684, 0.4867, 0.5242], ["O", 0.818, 0.8496, 0.4519], ["O", 0.1979, 0.4022, 0.5137], ["O", 0.1714, 0.6461, 0.8227], ["Sc", 0.4868, 0.2969, 0.5986], ["Hf", 0.4347, 0.2121, 0.7265], ["O", 0.8179, 0.2857, 0.7985], ["O", 0.3691, 0.0645, 0.4133], ["O", 0.1124, 0.9724, 0.4304], ["Sc", 0.5163, 0.4647, 0.8213], ["O", 0.9223, 0.5496, 0.75], ["O", 0.8952, 0.4969, 0.2799], ["Sc", 0.7362, 0.1819, 0.402], ["O", 0.7085, 0.9927, 0.4151], ["Sc", 0.7371, 0.2696, 0.5287], ["O", 0.2361, 0.1733, 0.7217], ["Hf", 0.9753, 0.5227, 0.4534], ["O", 0.412, 0.5265, 0.863], ["O", 0.9996, 0.1908, 0.7161], ["O", 0.1399, 0.5255, 0.4102], ["O", 0.4117, 0.1238, 0.6498], ["O", 0.9471, 0.748, 0.5556], ["O", 0.4775, 0.6331, 0.4431], ["O", 0.5899, 0.346, 0.5301], ["O", 0.0886, 0.4341, 0.3077], ["O", 0.8985, 0.351, 0.685], ["O", 0.1427, 0.6436, 0.499], ["O", 0.863, 0.8896, 0.7542], ["Sc", 0.8915, 0.0114, 0.391], ["O", 0.3641, 0.5396, 0.6648], ["Sc", 0.6539, 0.8214, 0.767], ["Sc", 0.0168, 0.2288, 0.4977], ["O", 0.8849, 0.5252, 0.3818], ["O", 0.1605, 0.2715, 0.6257], ["Sc", 0.027, 0.0219, 0.7113], ["O", 0.3154, 0.1702, 0.558], ["O", 0.623, 0.1898, 0.4619], ["O", 0.1102, 0.4859, 0.6165], ["O", 0.6457, 0.5401, 0.3586], ["O", 0.8848, 0.2219, 0.5583], ["O", 0.757, 0.0836, 0.657], ["Sc", 0.961, 0.2572, 0.6289], ["O", 0.5427, 0.3902, 0.6817], ["Sc", 0.0635, 0.5476, 0.691], ["Hf", 0.4067, 0.8707, 0.5463], ["Hf", 0.5826, 0.1285, 0.8188], ["O", 0.9471, 0.6014, 0.6415], ["O", 0.1622, 0.4795, 0.7413], ["Sc", 0.1335, 0.0883, 0.5939], ["Sc", 0.6143, 0.8357, 0.4671], ["O", 0.9087, 0.1849, 0.3511], ["O", 0.366, 0.0026, 0.737], ["Hf", 0.2522, 0.8399, 0.7883], ["Sc", 0.7179, 0.5564, 0.5341], ["Sc", 0.8853, 0.2896, 0.2876], ["O", 0.7042, 0.2506, 0.3327], ["Sc", 0.7619, 0.4337, 0.6826], ["O", 0.4111, 0.8235, 0.4673], ["O", 0.3999, 0.9659, 0.8376], ["Hf", 0.2258, 0.8672, 0.43], ["Sc", 0.4907, 0.4747, 0.4131], ["H", 0.2225, 0.0731, 0.2908], ["H", 0.8257, 0.8176, 0.313], ["H", 0.8775, 0.1243, 0.2063], ["H", 0.1649, 0.9471, 0.3308], ["H", 0.9705, 0.4205, 0.9209], ["H", 0.8586, 0.6132, 0.8769], ["H", 0.0751, 0.3103, 0.865], ["H", 0.7402, 0.2669, 0.8971]]}, "definitions": "The barrier for holes is the channel's valence edge less the insulator's, and that for electrons is the insulator's conduction edge less the channel's. By our own rule, the glass's valence edge passes over one filled level for every 20 anions, which in oxides usually puts it 0.2 to 0.7 eV under the highest, and with nitrogen can put it further. Its conduction edge passes over up to as many empty levels that are spread over fewer than ten atoms.", "run_times": ["r²SCAN and HSE06 on the channel in our DFT code, 2 runs (3 to 12 atoms): 22 to 28 s each on 16 vCPUs (AMD EPYC, Intel Xeon).", "melt, quench and vibrations of the glass with PET-MAD, 6 runs (106 atoms): 2,144 to 2,496 s each on 4 vCPUs (AMD EPYC).", "r²SCAN relaxation of the glass in our DFT code, 6 runs (106 atoms): 123 to 432 s each on 16 vCPUs (AMD EPYC).", "levels of the glass in our DFT code, once with HSE06 and twice with dielectric-dependent PBE0, 6 runs (106 atoms): 331 to 593 s each on 16 vCPUs (AMD EPYC).", "melt and quench of the film with PET-MAD, 16 runs (126 atoms): 1,085 to 2,797 s each on 4 vCPUs (AMD EPYC, Intel Xeon).", "relaxation of the sheet on the film with PET-MAD and D3, 16 runs (162 atoms): 327 to 798 s each on 4 vCPUs (AMD EPYC, Intel Xeon).", "r²SCAN+rVV10 relaxation of the stack in our DFT code, 16 runs (162 atoms): 75 to 151 s each on 16 vCPUs (AMD EPYC, Intel Xeon)."]}